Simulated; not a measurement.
{"formula": "MgNi2O3", "space_group": "P-3m1", "property": "lattice thermal conductivity", "of": {"temperature_K": 600}, "method": {"name": "the phonons' Boltzmann equation with three-phonon, four-phonon and isotope scattering but none by spins, and wave-like tunnelling between branches, on forces from r²SCAN+U", "program": "The DFT code, phono3py 4.13 and FourPhonon 1.3, with our own scripts for the force constants", "known_error": "In our test of r²SCAN near 300 K on 44 crystals that are bonded in three dimensions, it lay typically 13% above single crystals' measured values and 50% above polycrystals', and one in ten was off by a factor of 2. None of those was a metal or a magnet, or held hydrogen."}, "notes": ["The conductivity is a mean over directions, for the perfect lattice as it is at 0 K, whether or not that survives to this temperature.", "The force constants were fitted to the forces in 124 randomly displaced supercells, with Born charges found by perturbation theory with PBEsol+U, on the crystal as relaxed in that, with a U of 6.2 eV on Ni.", "The forces are those of the antiferromagnetic state that was calculated, at 0 K. Heat that the spins carry is left out, and so is their scattering of phonons. That scattering would lower the lattice's part, above all where the spins are disordered. In our test at 300 K, MnF₂, MnO and MnTe, and NiO and Fe₂O₃ with a U, came out at 0.7 to 1.4 times their measured conductivities, but Cr₂O₃ at 3.4 times.", "The strongest bonds set the cubic forces' share, which says little of a loosely held atom.", "The carriers' medians are weighted by the heat that each mode carries, and that of the free path needn't be the product of the other two. These medians follow whichever modes still carry the heat, so more scattering can raise them.", "Branches are counted from the lowest at each wavevector.", "The phonons' mesh has 2,023 wavevectors, and a listed mode's share of the heat is that of all its equivalent wavevectors together. The modes nearest Γ also stand for the longer waves that the mesh misses, so their shares, and those of the lowest frequencies, depend on the mesh.", "Tunnelling between branches is in the conductivity, and is left out of the shares of the heat and of the medians.", "The crystal is taken as perfectly ordered, and any mixing of its elements on one kind of site, as in a solid solution, would usually lower the conductivity, and greatly if their masses differ widely.", "An element's sites are numbered in the order in which the structure lists them.", "The heat capacity and the diffusivity too are the vibrations' alone.", "Wavevectors q are in the reciprocal axes of the conventional cell.", "The remaining notes are on the crystal's structure and ground state.", "In our tests on oxides of divalent Mn or Ni, the gap in r²SCAN with a U was mostly too narrow, by up to 1.8 eV.", "r²SCAN+U can choose the wrong magnetic order, or give one to a crystal that really has none."], "caution": "The crystal's structure or ground state is in some doubt; see the notes after the results.", "structure": {"cell": {"a": 2.971, "c": 7.21}, "sites": [["Mg", "1a", 0, 0, 0], ["Ni", "2d", "1/3", "2/3", 0.3329], ["O", "1b", 0, 0, 0.5], ["O", "2d", "1/3", "2/3", 0.8353]], "relaxed_in": "r²SCAN+U (U = 2.4 eV on Ni)", "starting_structure": "a calculated one from the Open Quantum Materials Database"}, "values": {"conductivity_W_per_m_K": 10, "conductivity_by_axis_W_per_m_K": {"a": 11, "b": 11, "c": 8.9}, "isotopically_pure_conductivity_W_per_m_K": 10, "conductivity_in_100_nm_grains_W_per_m_K": 7.4, "conductivity_by_axis_within_one_100_nm_grain_W_per_m_K": {"a": 8.4, "b": 8.4, "c": 5.5}, "frequency_below_which_heat_is_carried_in_100_nm_grains_cm-1": {"50%": 151, "90%": 366}, "percent_of_heat_by_the_lowest_three_branches_in_100_nm_grains": 62, "lattice_thermal_diffusivity_mm2_per_s": 2.4, "isochoric_heat_capacity_MJ_per_m3_K": 4.22, "heat_carriers": {"median_free_path_nm": 20, "median_speed_km_per_s": 4.0, "median_lifetime_ps": 4.3, "percent_of_heat_capacity_that_carries_half_the_heat": 1.1}, "frequency_below_which_heat_is_carried_cm-1": {"50%": 114, "90%": 328}, "percent_of_heat_by_frequency_cm-1": {"0 to 50": 15, "50 to 100": 28, "100 to 150": 19, "150 to 200": 11, "200 to 250": 7, "250 to 300": 6, "300 to 350": 4, "350 to 400": 4, "over 400": 5}, "percent_of_heat_by_branch": {"1": 32, "2": 18, "3": 21, "4": 3, "5": 5, "6": 3, "7 to 18": 17}, "modes_that_carry_the_most_heat": [{"branch": 2, "at": "q = (1/17, 0, 1/7)", "equivalent_wavevectors": 6, "frequency_cm-1": 45, "speed_km_per_s": 4.3, "lifetime_ps": 81, "percent_of_heat": 5.4}, {"branch": 1, "at": "q = (1/17, 0, 1/7)", "equivalent_wavevectors": 6, "frequency_cm-1": 44, "speed_km_per_s": 4.3, "lifetime_ps": 77, "percent_of_heat": 5.0}, {"branch": 3, "at": "q = (0, 0, 1/7)", "equivalent_wavevectors": 2, "frequency_cm-1": 51, "speed_km_per_s": 7.6, "lifetime_ps": 53, "percent_of_heat": 4.1}, {"branch": 3, "at": "q = (1/17, 0, 0)", "equivalent_wavevectors": 6, "frequency_cm-1": 59, "speed_km_per_s": 7.6, "lifetime_ps": 15, "percent_of_heat": 3.7}, {"branch": 1, "at": "q = (1/17, 1/17, 0)", "equivalent_wavevectors": 6, "frequency_cm-1": 58, "speed_km_per_s": 4.3, "lifetime_ps": 41, "percent_of_heat": 2.4}, {"branch": 3, "at": "q = (0, 1/17, 1/7)", "equivalent_wavevectors": 6, "frequency_cm-1": 77, "speed_km_per_s": 7.4, "lifetime_ps": 10, "percent_of_heat": 2.1}, {"branch": 1, "at": "q = (0, 1/17, 1/7)", "equivalent_wavevectors": 6, "frequency_cm-1": 44, "speed_km_per_s": 4.3, "lifetime_ps": 24, "percent_of_heat": 1.7}, {"branch": 1, "at": "q = (1/17, 0, 0)", "equivalent_wavevectors": 6, "frequency_cm-1": 34, "speed_km_per_s": 4.5, "lifetime_ps": 18, "percent_of_heat": 1.6}], "heat_capacity_weighted_anharmonic_linewidth_percent_of_frequency": 2.9, "cubic_forces_at_classical_thermal_displacements_percent_of_harmonic": 23, "four_phonon_percent_of_heat_carrying_phonons_scattering": 11, "tunnelling_percent_of_conductivity": 5}, "ground_state": {"method": "r²SCAN+U", "program": "dft", "energy_above_hull_meV_per_atom": 11, "magnetic_order": "antiferromagnetic"}, "notes_on_the_results": {"notes": ["The conductivity would be 14% higher without four-phonon scattering, and 1% lower in the relaxation-time approximation.", "Our own correction for the longest sound waves, which phono3py's mesh samples poorly, gives 10% of the conductivity.", "The grains' walls are taken to scatter every phonon. The conductivity in grains includes 0.53 W/(m K) of tunnelling, which was calculated again with the walls' scattering added to the modes' widths. The values by axis within one grain include tunnelling.", "Tunnelling isn't calculated again for the mean values without four-phonon scattering and with one isotope of each element, but is held at 0.53 W/(m K).", "By the fitted force constants, the lowest optical mode at Γ is 171 cm⁻¹, moving the atoms mostly perpendicular to c, with 92% of its kinetic energy on Ni; and the lowest mode of the waves that double the cell, at A, is 95 cm⁻¹, moving the atoms mostly perpendicular to c, with 82% of its kinetic energy on Ni and 18% on O (13% on O1). A mode can be low because its atoms are heavy, so these shares needn't show which atom is held most loosely.", "A separate calculation of its harmonic spectrum, by frozen waves, found no imaginary mode at its own wavevectors.", "The remaining notes are on the crystal's structure and ground state.", "Another structure of this formula, one from OQMD in space group Immm, lies 8 meV per atom below the crystal."]}, "run_times": {"this_property": ["Drawing of randomly displaced supercells: 1 s on 4 vCPUs (AMD EPYC).", "r²SCAN+U single point, 106 runs (spin-polarised): from 9 s (18 atoms, 18 k-points) to 27 s (30 atoms, 12 k-points) on 4 vCPUs (AMD EPYC), summing to 31 min.", "r²SCAN+U single point, 22 runs (30 atoms, spin-polarised): from 10 s (20 k-points) to 19 s (36 k-points) on 16 vCPUs (AMD EPYC), summing to 4.6 min.", "PBEsol+U single point, 2 runs (6 atoms, spin-polarised): 6 s (243 k-points) and 10 s (735 k-points) on 4 vCPUs (AMD EPYC).", "PBEsol+U relaxation (6 atoms, 243 k-points, spin-polarised, 5 steps): 10 s on 4 vCPUs (AMD EPYC).", "PBEsol+U single point with band energies, 2 runs (6 atoms, 735 k-points, spin-polarised): 10 s (bands at 13 k-points) and 18 s (bands at 139 k-points) on 4 vCPUs (AMD EPYC).", "PBEsol+U DFPT permittivity and Born charges with their ground state (6 atoms, 243 k-points, further k-points of its own for the field's response, spin-polarised): 28 s on 4 vCPUs (AMD EPYC).", "phono3py and FourPhonon, phonon Boltzmann transport with three-phonon scattering and randomly sampled four-phonon processes, after a fit of force constants to given forces (6 atoms, 2,023 three-phonon q-points): 2.0 min on 16 vCPUs (AMD EPYC).", "Together these used 3.9 vCPU-hours."]}}